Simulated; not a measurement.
{"formula": "Ba3YFe2O8", "space_group": "P-3m1", "property": "magnetocrystalline anisotropy and orbital moments", "method": {"name": "r²SCAN with spin–orbit coupling, by second variation with a local stand-in for r²SCAN's exchange–correlation kernel in the spins' response", "program": "dft", "known_error": "On 20 ferromagnetic metals in our tests, given their measured structures and orders, it had the measured easy direction for 15 and the anisotropy constant within a factor of two for 10, but another order can reverse its sign."}, "notes": ["These values belong to the calculated collinear order, which may well not be the real one, and another order would have others.", "The finest k-mesh has 1,920 points, with 132 empty bands and a smearing of 0.1 eV.", "An element's sites are numbered as they come in the structure.", "The remaining notes are on the crystal's structure and ground state.", "r²SCAN+U can choose the wrong magnetic order, or give one to a crystal that really has none."], "caution": "The crystal's structure or ground state is in some doubt; see the notes after the results.", "values": {"anisotropy_constant_MJ_per_m3": null}, "structure": {"cell": {"a": 5.952, "c": 7.536}, "sites": [["Ba", "1a", 0, 0, 0], ["Ba", "2d", "1/3", "2/3", 0.3442], ["Y", "1b", 0, 0, 0.5], ["Fe", "2d", "1/3", "2/3", 0.7875], ["O", "2d", "1/3", "2/3", 0.0231], ["O", "6i", 0.1698, 0.8302, 0.6824]], "relaxed_in": "r²SCAN+U (U = 2.5 eV on Fe)", "starting_structure": "a calculated one from the Alexandria database"}, "ground_state": {"method": "r²SCAN+U", "program": "dft", "energy_above_hull_meV_per_atom": 84, "magnetic_order": "ferromagnetic", "kind_of_order_is_decided_in_this_method": false}, "notes_on_the_results": {"notes": ["None of the figures below is given as a value, since it is an oxide or a halide that comes out as a metal, which is often false and then spoils the anisotropy.", "Spin–orbit coupling is added to the collinear state by second variation. In r²SCAN the spin moments within atomic spheres are Y 0.03, Fe 3.28, O1 0.19, O2 0.13 μB. This calculation leaves out the U, so its moments and gap differ from the ground state's. The net spin moment gives μ₀M = 0.45 T.", "The spins come out lying in the plane at right angles to c. Along c they cost 0.251 meV per magnetic atom more, so K = −0.347 MJ/m³, to within about 0.042 from the k-points and their smearing.", "Orbital moments within atomic spheres, in second variation, with the spins along c and then along a, and positive where parallel to the atom's spin: Fe 0.008 and −0.005; O1 −0.003 and 0.008; O2 0.000 and 0.002 μB.", "The remaining notes are on the crystal's structure and ground state.", "The magnetic order is undecided, since the lowest states are too close to rank with confidence.", "The gap depends on the order: in r²SCAN+U and on the same k-points, another state, with opposed spins and no net moment, has a gap of 0.26 eV.", "The Fe ions lie on a symmetry axis and, by a rough count from the net moment, may have their d level partly filled. Uniform strains that split it led to no clearly lower state, but no run started from a Jahn–Teller distortion that alternates from ion to ion. So r²SCAN+U could have missed a gap that needs such a distortion, or an order of the orbitals or charges.", "The ground state's Fermi level lies about 0.1 eV below a gap of about 2.6 eV, with 1 hole between them for every 14 atoms.", "The crystal comes out as a metal with its U, which suits insulators: a U favours moments, and an order of charges or orbitals that would open a gap can be missed."]}, "run_times": {"this_property": ["r²SCAN single point with force-theorem magnetic anisotropy, 2 runs (14 atoms, 240 k-points, spin-polarised): 50 s and 2.3 min (1,920-point k-mesh for the non-self-consistent bands) on 16 vCPUs (Intel Xeon).", "pymatgen, Ewald sums of magnetic dipoles: 1 s on 4 vCPUs (AMD EPYC).", "Together these used 50 vCPU-minutes."]}}